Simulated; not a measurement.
{"title": "Si₂H₆(g) → SiH₃* + SiH₃*, at the two atoms of one dimer (bare Si and bare Si) on otherwise H-covered Si₀.₇₅Ge₀.₂₅(001)-2×1, strained to the lattice of Si (−1.0%)", "sort": "dissociative adsorption", "process": "epitaxy on Si₀.₇₅Ge₀.₂₅ from the vapour, or its doping, pretreatment or contamination", "equation": "Si₂H₆(g) → SiH₃* + SiH₃*", "surface": "H-covered Si₀.₇₅Ge₀.₂₅(001)-2×1, strained to the lattice of Si (−1.0%): rows of dimers, eight to a cell. Each dangling bond bears H, except at the reacting site. The site is the two atoms of one dimer (Si and Si), which are bare. What it costs to uncover a site isn't counted. In the equation, * marks a group on the surface.", "molecules": ["disilane"], "series": [{"series": "dissociative adsorption, as the crystal changes (reaction: Si₂H₆(g) → SiH₃* + SiH₃*; face: (001)-2×1; cover of the other sites: H; strain: that of growth on Si; at the two atoms of one dimer (bare Si and bare Si))", "what_changes": "the crystal", "here": "Si₀.₇₅Ge₀.₂₅"}, {"series": "dissociative adsorption, as the reaction changes (crystal: Si₀.₇₅Ge₀.₂₅; face: (001)-2×1; cover of the other sites: H; strain: that of growth on Si; at the two atoms of one dimer (bare Si and bare Si))", "what_changes": "the reaction", "here": "Si₂H₆(g) → SiH₃* + SiH₃*"}, {"series": "dissociative adsorption, as the site's atoms change (reaction: Si₂H₆(g) → SiH₃* + SiH₃*; crystal: Si₀.₇₅Ge₀.₂₅; face: (001)-2×1; cover of the other sites: H; site: the two atoms of one dimer; strain: that of growth on Si)", "what_changes": "the site's atoms", "here": "at the two atoms of one dimer (bare Si and bare Si)"}, {"series": "dissociative adsorption, as the strain changes (reaction: Si₂H₆(g) → SiH₃* + SiH₃*; crystal: Si₀.₇₅Ge₀.₂₅; face: (001)-2×1; cover of the other sites: H; at the two atoms of one dimer (bare Si and bare Si))", "what_changes": "the strain", "here": "that of growth on Si"}], "method": {"slab": "The slab has 7 atomic layers, and was built, before its strain, at the weighted mean of the r²SCAN+rVV10 lattice constants of Si and Ge. Its atoms are in one fixed random arrangement, apart from the site's, and other arrangements would give other values. Its lowest two layers are held, as is the underside's ending of H. The top's reconstruction and cover were chosen, and weren't tested against others. For this record DFT relaxed all but the 64 held atoms of the slab's 158 (Ge₂₇Si₈₅H₄₆), in a periodic cell of 15.37 by 15.37 Å at 90° (2.36 nm²) that is 27.5 Å high.", "dft": "Plane-wave PAW DFT in our DFT code, with a cutoff of 510 eV (around which the plane waves fade out), the single k-point (0.25, 0.25), Gaussian smearing of 0.02 eV and a dipole correction. Each gas is one molecule in a box, at the same cutoff. Structures were converged on r²SCAN+rVV10's own forces, to 0.03 eV/Å unless a doubt says otherwise, by our optimiser, in which a learned potential only chooses the next point. Each energy is then a single point with a search for lower electronic states, magnetic ones included. The values in HSE06-D3(BJ), rev-vdW-DF2, RPBE and ωB97M-V are such single points on r²SCAN+rVV10's structures, and not those methods' own minima or saddles. RPBE has no dispersion term, so can put a state that dispersion binds, as it does a large adsorbed molecule, far too high.", "search": "Paths were searched with the potential PET-MAD (PET-MAD-S 1.6, learned from r²SCAN without spin), with D3(BJ) added. From 2 choices of reacting atoms it relaxed 136 poses with the bonds half made, tried to climb from 22 of them to saddles, and drove the bonds from 10 other starts, and found 17 paths, repeats included. 3 of the lowest paths were then tried in DFT. The record gives one that runs downhill from the gas if there is one, and otherwise the lowest, preferring those without side reactions. Each saddle has a negative curvature in DFT, and was followed down on both sides. A lower path, or another reaction altogether, may exist. Any barrier between the gas and the path's start wasn't searched for in DFT.", "clusters": "A value “on a cluster” is the slab's in ωB97M-V, plus the named method's less ωB97M-V's on H18GeSi10, which is cut from each structure around the reacting atoms, with H on its 12 cut bonds. A gas is its own cluster. Those runs are our DFT code's, all-electron and scalar-relativistic, with the functionals in x2c-TZVPPall with added diffuse functions, and with no counterpoise correction. CCSD(T) is on restricted Hartree–Fock orbitals, with a frozen core and frozen natural orbitals, in x2c-TZVPPall, and MP2 adds the step to x2c-QZVPPall with diffuse functions, without extrapolating. Whatever the cluster leaves out, such as most of a molecule's binding by dispersion, stays the hybrid's. As a test of the cut, the change from r²SCAN+rVV10 to ωB97M-V in the barrier differs by 0.00 eV between cluster and slab, or 0% of that value.", "zero_point_terms": "They are harmonic, from the vibrations of 14 atoms at and around the reacting bonds, with all the others held. Each is for r²SCAN+rVV10's own states, and needn't suit a method whose value is between others.", "warnings": "The optimiser's points go through the program's interface for dynamics, which can warn of a trajectory's energy whenever the search jumps to an unrelated structure. A real change of electronic state at a given structure shows against its single point, and is then listed as a doubt."}, "known_errors": ["This sort of step missed our check against measurements. Against 3 measured activation energies of hydrides' and HCl's sticking on Si(001) and Ge(001), with zero-point terms added and the lowest of our mechanisms for each, r²SCAN+rVV10 was off by 0.33 eV on average (98% of their mean size), and too low in each. On the same structures the error was 0.26 eV (77%) in HSE06-D3(BJ), 0.21 eV (62%) in rev-vdW-DF2, 0.19 eV (57%) in RPBE. An apparent activation energy of sticking is only a rough measure of the saddle's energy from the gas.", "In 94 random steps of this kind, a second search with two to four times the tries found a path more than 0.1 eV lower, or one with no barrier, in 6, where barriers averaged 1.0 eV. Six slower ones hadn't ended, and neither search can find a mechanism that wasn't among its routes.", "On our structures, mostly of non-metals, VASP's single points repeated 133 of r²SCAN+rVV10's barriers to 0.008 eV on average (1% of their mean size), and 159 reaction energies to 0.012 eV (1%). A finer k-mesh moved such values by under 0.01 eV on average (under 1%), and by 0.17 eV at most.", "Energies are electronic ones, extrapolated to no smearing, with no zero-point, thermal or entropy terms and no spin–orbit coupling. They hold for this slab and coverage, and the slab's size wasn't varied for this case."], "reacting_bonds": {"site_and_mechanism": "SiH₃ goes to a surface Si atom and SiH₃ to the other", "bonds_to_form": ["Si159–Si11", "Si160–Si12"], "bonds_to_break": ["Si159–Si160"]}, "outcome": "One saddle was found on the path.", "values": [{"quantity": "barrier", "definition": "The energy of the saddle less that of the path's start.", "eV": {"r²SCAN+rVV10": 0.55, "CCSD(T) on a cluster": 0.74, "HSE06-D3(BJ)": 0.61, "rev-vdW-DF2": 0.55, "RPBE": 0.55, "ωB97M-V": 0.77}, "agreement": "The slab's 4 methods with dispersion span 0.22 eV, or 40% of r²SCAN+rVV10's value.", "zero_point_term_to_add_eV": {"r²SCAN+rVV10": -0.07}}, {"quantity": "saddle's energy from the gas", "definition": "The energy of the saddle less that of the reactants apart. It's negative where the saddle lies below the gas's level.", "eV": {"r²SCAN+rVV10": 0.09, "CCSD(T) on a cluster": 0.28, "HSE06-D3(BJ)": -0.03, "rev-vdW-DF2": 0.14, "RPBE": 0.71, "ωB97M-V": 0.19}, "agreement": "The slab's 4 methods with dispersion lie on both sides of zero, and span 0.22 eV. RPBE, without dispersion, has the same sign as r²SCAN+rVV10.", "zero_point_term_to_add_eV": {"r²SCAN+rVV10": -0.04}}, {"quantity": "reverse barrier", "definition": "The energy of the saddle less that of the path's end.", "eV": {"r²SCAN+rVV10": 2.75, "CCSD(T) on a cluster": 3.03, "HSE06-D3(BJ)": 2.82, "rev-vdW-DF2": 2.59, "RPBE": 2.56, "ωB97M-V": 2.98}, "agreement": "The slab's 4 methods with dispersion span 0.39 eV, or 14% of r²SCAN+rVV10's value.", "zero_point_term_to_add_eV": {"r²SCAN+rVV10": -0.08}}, {"quantity": "largest rise", "definition": "Each method's own largest rise from one state to a later one, between the reactants and the products, among the states that it calculated. In r²SCAN+rVV10 it's from the path's start to the saddle.", "eV": {"r²SCAN+rVV10": 0.55, "CCSD(T) on a cluster": 0.74, "HSE06-D3(BJ)": 0.61, "rev-vdW-DF2": 0.55, "RPBE": 0.71, "ωB97M-V": 0.77}, "agreement": "The slab's 4 methods with dispersion span 0.22 eV, or 40% of r²SCAN+rVV10's value.", "zero_point_term_to_add_eV": {"r²SCAN+rVV10": -0.07}}, {"quantity": "adsorption energy", "definition": "The energy of the path's start less that of the reactants apart. It's negative where the gas binds, before it reacts. Only places near the reacting sites were searched.", "eV": {"r²SCAN+rVV10": -0.45, "CCSD(T) on a cluster": -0.46, "HSE06-D3(BJ)": -0.64, "rev-vdW-DF2": -0.41, "RPBE": 0.16, "ωB97M-V": -0.58}, "agreement": "The slab's 4 methods with dispersion agree on the sign, and span 0.23 eV, or 51% of r²SCAN+rVV10's value. RPBE, without dispersion, has the opposite sign to r²SCAN+rVV10.", "zero_point_term_to_add_eV": {"r²SCAN+rVV10": 0.03}}, {"quantity": "reaction energy", "definition": "The energy of the path's end less that of the reactants apart. It's negative where the step releases energy. The product is the minimum in which this path ends, and may not be the lowest.", "eV": {"r²SCAN+rVV10": -2.65, "CCSD(T) on a cluster": -2.75, "HSE06-D3(BJ)": -2.85, "rev-vdW-DF2": -2.45, "RPBE": -1.85, "ωB97M-V": -2.78}, "agreement": "The slab's 4 methods with dispersion agree on the sign, and span 0.40 eV, or 15% of r²SCAN+rVV10's value. RPBE, without dispersion, has the same sign as r²SCAN+rVV10.", "zero_point_term_to_add_eV": {"r²SCAN+rVV10": 0.04}}], "rate_constants": {"about": "log₁₀ of rates in s⁻¹ over one saddle at one site, by harmonic transition-state theory. Each takes its method's energies, and r²SCAN+rVV10's quantum vibrations of the atoms that the zero-point terms cover, with those under 50 cm⁻¹ raised to that. The spread is that of the methods with dispersion. It isn't the whole error, since tunnelling, other paths, anharmonic motion and the other atoms' entropy are left out. None is given where a barrier is too low for the theory, or from a molecule that the method binds by under 3kT. They haven't been checked against measurements, and aren't rates of growth or etching.", "tables": [{"of": "From the gas over the saddle. It's for a free site and an ideal gas at 1 Torr, and holds while adsorbed molecules mostly desorb again. None is given where they would mostly fill the site.", "rates": [{"celsius": 400, "log10_per_second": {"r²SCAN+rVV10": 1.1, "CCSD(T) on a cluster": -0.3, "HSE06-D3(BJ)": 2.1, "rev-vdW-DF2": 0.8, "RPBE": -3.5, "ωB97M-V": 0.4}, "spread_in_decades": 2.4}, {"celsius": 600, "log10_per_second": {"r²SCAN+rVV10": 1.4, "CCSD(T) on a cluster": 0.3, "HSE06-D3(BJ)": 2.1, "rev-vdW-DF2": 1.1, "RPBE": -2.2, "ωB97M-V": 0.8}, "spread_in_decades": 1.8}, {"celsius": 800, "log10_per_second": {"r²SCAN+rVV10": 1.6, "CCSD(T) on a cluster": 0.7, "HSE06-D3(BJ)": 2.2, "rev-vdW-DF2": 1.4, "RPBE": -1.3, "ωB97M-V": 1.1}, "spread_in_decades": 1.5}, {"celsius": 1000, "log10_per_second": {"r²SCAN+rVV10": 1.8, "CCSD(T) on a cluster": 1.1, "HSE06-D3(BJ)": 2.3, "rev-vdW-DF2": 1.6, "RPBE": -0.7, "ωB97M-V": 1.4}, "spread_in_decades": 1.2}]}, {"of": "From the path's start over the saddle. The molecule can desorb instead, so this doesn't rank gases by how readily they react.", "rates": [{"celsius": 400, "log10_per_second": {"r²SCAN+rVV10": 9.0, "CCSD(T) on a cluster": 7.6, "HSE06-D3(BJ)": 8.6, "rev-vdW-DF2": 9.0, "RPBE": null, "ωB97M-V": 7.4}, "spread_in_decades": 1.6}, {"celsius": 600, "log10_per_second": {"r²SCAN+rVV10": 9.9, "CCSD(T) on a cluster": 8.8, "HSE06-D3(BJ)": 9.5, "rev-vdW-DF2": 9.9, "RPBE": null, "ωB97M-V": 8.6}, "spread_in_decades": 1.3}, {"celsius": 800, "log10_per_second": {"r²SCAN+rVV10": 10.4, "CCSD(T) on a cluster": 9.5, "HSE06-D3(BJ)": 10.1, "rev-vdW-DF2": 10.4, "RPBE": null, "ωB97M-V": 9.4}, "spread_in_decades": 1.0}, {"celsius": 1000, "log10_per_second": {"r²SCAN+rVV10": 10.8, "CCSD(T) on a cluster": 10.0, "HSE06-D3(BJ)": 10.5, "rev-vdW-DF2": 10.8, "RPBE": null, "ωB97M-V": 9.9}, "spread_in_decades": 0.9}]}, {"of": "Backwards from the path's end over the saddle.", "rates": [{"celsius": 400, "log10_per_second": {"r²SCAN+rVV10": -7.8, "CCSD(T) on a cluster": -10.0, "HSE06-D3(BJ)": -8.4, "rev-vdW-DF2": -6.6, "RPBE": -6.4, "ωB97M-V": -9.5}, "spread_in_decades": 3.4}, {"celsius": 600, "log10_per_second": {"r²SCAN+rVV10": -3.2, "CCSD(T) on a cluster": -4.9, "HSE06-D3(BJ)": -3.6, "rev-vdW-DF2": -2.3, "RPBE": -2.1, "ωB97M-V": -4.5}, "spread_in_decades": 2.6}, {"celsius": 800, "log10_per_second": {"r²SCAN+rVV10": -0.3, "CCSD(T) on a cluster": -1.7, "HSE06-D3(BJ)": -0.7, "rev-vdW-DF2": 0.4, "RPBE": 0.5, "ωB97M-V": -1.4}, "spread_in_decades": 2.1}, {"celsius": 1000, "log10_per_second": {"r²SCAN+rVV10": 1.6, "CCSD(T) on a cluster": 0.5, "HSE06-D3(BJ)": 1.4, "rev-vdW-DF2": 2.3, "RPBE": 2.4, "ωB97M-V": 0.7}, "spread_in_decades": 1.8}]}]}, "states": {"about": "All of these are r²SCAN+rVV10's, unless a key names another method. An atom's number is its place in the cell, and a bonded neighbour is any atom within about 1.3 times the sum of the covalent radii, which at a saddle can be a mere contact. Energies count from the surface before the step, with any arriving gas far away. An imaginary wavenumber is from DFT's curvature along a direction that the optimiser's model gave, so its size is a lower limit. Stiff vibrations are the harmonic ones above 1300 cm⁻¹, of the atoms around the reacting bonds alone. Bader's charges are left out where their basins were doubtful, and on a slab with covalent bonds between like atoms, where their signs can mislead. Löwdin's are on another scale, and are too positive by the electrons that their orbitals miss, as their mean shows. A slab's gap and edges are those of the whole thin slab at its k-points, surface states and underside included, so they aren't the material's own. Those points omit Γ, so they can overstate even the slab's gap, and serve only to compare states. Where a molecule has no bound empty level, its LUMO is a state of its box. The dipole is the whole cell's, and is positive where its positive end is on top.", "in_order": [{"state": "the surface before the step", "is": "a minimum", "bonded_neighbours_Å": {"Si11": "Si12 2.30, Si27 2.32, Ge23 2.35", "Si12": "Si11 2.30, Si24 2.38, Si28 2.38"}, "loewdin_charges_e": {"Si11": 0.24, "Si12": -0.14, "mean of all atoms": 0.04}, "gap_eV": {"r²SCAN+rVV10": 1.26, "HSE06-D3(BJ)": 1.65}, "band_edges_from_the_vacuum_eV": {"r²SCAN+rVV10": {"highest_filled": -5.14, "lowest_empty": -3.89}, "HSE06-D3(BJ)": {"highest_filled": -5.33, "lowest_empty": -3.68}}, "dipole_e_Å": 0.17}, {"state": "the arriving gas", "is": "a molecule of Si₂H₆", "lengths_Å": {"Si159–Si160": 2.34}, "stiff_vibrations_per_cm": [2209, 2214, 2215, 2216, 2224, 2225], "bonded_neighbours_Å": {"Si159": "H164 1.48, H165 1.48, H166 1.48, Si160 2.34", "Si160": "H163 1.48, H162 1.48, H161 1.48, Si159 2.34"}, "loewdin_charges_e": {"Si159": 0.4, "Si160": 0.4, "mean of all atoms": 0.05}, "homo_lumo_gap_eV": {"r²SCAN+rVV10": 7.19, "HSE06-D3(BJ)": 7.45}}, {"state": "the path's start", "is": "a minimum", "energy_eV": -0.45, "lengths_Å": {"Si159–Si11": 2.96, "Si160–Si12": 3.63, "Si159–Si160": 2.34}, "stiff_vibrations_per_cm": [1769, 2175, 2188, 2242, 2254, 2258], "bonded_neighbours_Å": {"Si11": "H166 1.79, Si27 2.33, Si12 2.36, Ge23 2.38", "Si12": "Si11 2.36, Si28 2.38, Si24 2.38", "Si159": "H165 1.48, H164 1.49, H166 1.56, Si160 2.34", "Si160": "H163 1.48, H162 1.48, H161 1.49, Si159 2.34"}, "loewdin_charges_e": {"Si11": 0.26, "Si12": -0.23, "Si159": 0.49, "Si160": 0.41, "mean of all atoms": 0.04}, "gap_eV": {"r²SCAN+rVV10": 1.63, "HSE06-D3(BJ)": 2.06}, "dipole_e_Å": 0.5, "other_bonds_since_the_reactants": "Si11–H166 formed"}, {"state": "the saddle", "is": "a saddle", "energy_eV": 0.09, "lengths_Å": {"Si159–Si11": 2.92, "Si160–Si12": 2.56, "Si159–Si160": 2.43}, "angles_deg": {"Si160–Si159–Si11": 95, "Si159–Si160–Si12": 81}, "imaginary_wavenumber_per_cm": 213, "stiff_vibrations_per_cm": [1519, 1879, 2029, 2086, 2156, 2203], "bonded_neighbours_Å": {"Si11": "H166 1.66, Si27 2.33, Si12 2.37, Si159 2.92, Ge23 2.37", "Si12": "Si28 2.36, Si24 2.36, Si11 2.37, Si160 2.56", "Si159": "H165 1.50, H164 1.51, H166 1.68, Si160 2.43, Si11 2.92", "Si160": "H162 1.49, H163 1.51, H161 1.54, Si159 2.43, Si12 2.56"}, "loewdin_charges_e": {"Si11": 0.23, "Si12": -0.07, "Si159": 0.38, "Si160": 0.38, "mean of all atoms": 0.04}, "gap_eV": {"r²SCAN+rVV10": 1.42, "HSE06-D3(BJ)": 1.86}, "dipole_e_Å": 0.1, "other_bonds_since_the_reactants": "Si11–H166 formed"}, {"state": "the path's end", "is": "a minimum", "energy_eV": -2.65, "lengths_Å": {"Si159–Si11": 2.33, "Si160–Si12": 2.34, "Si159–Si160": 4.11}, "stiff_vibrations_per_cm": [2197, 2199, 2207, 2207, 2212, 2214], "bonded_neighbours_Å": {"Si11": "Si159 2.33, Si27 2.34, Si12 2.41, Ge23 2.39", "Si12": "Si160 2.34, Si24 2.36, Si28 2.36, Si11 2.41", "Si159": "H164 1.49, H166 1.49, H165 1.49, Si11 2.33", "Si160": "H161 1.49, H163 1.49, H162 1.49, Si12 2.34"}, "loewdin_charges_e": {"Si11": 0.03, "Si12": 0.01, "Si159": 0.4, "Si160": 0.4, "mean of all atoms": 0.04}, "gap_eV": {"r²SCAN+rVV10": 1.96, "HSE06-D3(BJ)": 2.41}, "dipole_e_Å": 0.21}]}, "structures": {"about": "Positions in Å of the reacting groups and the atoms that hold them, with the vacuum along +z. The slab is periodic in its plane, so two bonded atoms may be printed a cell apart. The minima and saddles are r²SCAN+rVV10's.", "the path's start": "Si11 8.74 7.73 14.88; Si12 11.04 7.70 15.42; Ge23 7.80 5.75 13.95; Si24 11.41 5.84 13.97; Si27 7.84 9.66 13.90; Si28 11.42 9.54 13.95; Si159 8.47 8.18 17.79; Si160 9.92 6.57 18.68; H161 9.28 6.07 19.93; H162 10.06 5.44 17.74; H163 11.22 7.18 19.01; H164 7.20 8.36 18.55; H165 9.05 9.51 17.50; H166 7.88 7.65 16.45", "the saddle": "Si11 8.56 7.73 14.98; Si12 10.92 7.70 15.23; Ge23 7.79 5.74 13.95; Si24 11.42 5.78 13.95; Si27 7.82 9.66 13.92; Si28 11.43 9.59 13.93; Si159 9.01 8.08 17.85; Si160 11.38 7.53 17.75; H161 11.25 8.12 19.16; H162 11.47 6.06 17.92; H163 12.77 8.07 17.50; H164 8.00 7.97 18.97; H165 8.98 9.53 17.50; H166 8.06 7.58 16.55", "the path's end": "Si11 8.44 7.74 15.18; Si12 10.85 7.70 15.15; Ge23 7.80 5.80 13.96; Si24 11.41 5.76 13.92; Si27 7.84 9.62 13.91; Si28 11.43 9.61 13.91; Si159 7.59 7.83 17.36; Si160 11.70 7.66 17.32; H161 11.48 8.96 18.00; H162 11.02 6.59 18.11; H163 13.16 7.36 17.30; H164 7.81 6.54 18.06; H165 8.27 8.91 18.13; H166 6.13 8.11 17.31"}, "run_times": ["relaxations with the learned potential PET-MAD and D3(BJ) (158 atoms): 23 s on 8 vCPUs (AMD EPYC).", "r²SCAN+rVV10 relaxation in our DFT code, with the learned potential PET-MAD choosing the steps, 6 runs (158 to 166 atoms): 45 to 118 s each on 16 vCPUs (AMD EPYC).", "r²SCAN+rVV10 single point in our DFT code, with a search for lower electronic states, 9 runs (158 to 166 atoms): 112 to 248 s each on 16 vCPUs (AMD EPYC).", "search for the step's paths with the learned potential PET-MAD and D3(BJ) (166 atoms): 5,524 s on 16 vCPUs (AMD EPYC).", "r²SCAN+rVV10 relaxation of a molecule in our DFT code, with the learned potential PET-MAD choosing the steps (8 atoms): 16 s on 8 vCPUs (AMD EPYC).", "r²SCAN+rVV10 single point of a molecule in our DFT code, with a search for lower electronic states (8 atoms): 25 s on 8 vCPUs (AMD EPYC).", "r²SCAN+rVV10 search for saddles and their ends in our DFT code, with the learned potential PET-MAD choosing the steps (166 atoms): 982 s on 16 vCPUs (AMD EPYC).", "rev-vdW-DF2 single point of a molecule in our DFT code, with a search for lower electronic states (8 atoms): 11 s on 8 vCPUs (AMD EPYC).", "RPBE single point of a molecule in our DFT code, with a search for lower electronic states (8 atoms): 6 s on 8 vCPUs (AMD EPYC).", "HSE06-D3(BJ) single point of a molecule in our DFT code, with a search for lower electronic states (8 atoms): 13 s on 8 vCPUs (AMD EPYC).", "ωB97M-V single point of a molecule in our DFT code, with a search for lower electronic states (8 atoms): 54 s on 8 vCPUs (AMD EPYC).", "rev-vdW-DF2 single point in our DFT code, with a search for lower electronic states (158 atoms): 80 s on 16 vCPUs (AMD EPYC).", "RPBE single point in our DFT code, with a search for lower electronic states (158 atoms): 82 s on 16 vCPUs (AMD EPYC).", "HSE06-D3(BJ) single point in our DFT code, with a search for lower electronic states (158 atoms): 66 s on one H200.", "ωB97M-V single point in our DFT code, with a search for lower electronic states (158 atoms): 161 s on one H200.", "rev-vdW-DF2 single points on 3 structures in our DFT code, with a search for lower electronic states (166 atoms): 276 s on 16 vCPUs (AMD EPYC).", "RPBE single points on 3 structures in our DFT code, with a search for lower electronic states (166 atoms): 201 s on 16 vCPUs (AMD EPYC).", "HSE06-D3(BJ) single points on 3 structures in our DFT code, with a search for lower electronic states (166 atoms): 93 s on one H200.", "ωB97M-V single points on 3 structures in our DFT code, with a search for lower electronic states (166 atoms): 269 s on one H200.", "r²SCAN+rVV10 force constants by finite differences in our DFT code, 4 runs (158 to 166 atoms): 421 to 1,124 s each on 16 vCPUs (AMD EPYC).", "r²SCAN+rVV10 force constants by finite differences in our DFT code (8 atoms): 80 s on 8 vCPUs (AMD EPYC).", "single points of a molecule or a capped cluster in HSE06-D3(BJ), ωB97M-V, r²SCAN+rVV10, in a triple-zeta basis, in our DFT code, 5 runs (8 to 29 atoms): 5 to 45 s each on 8 vCPUs (AMD EPYC).", "CCSD(T) of a molecule or a capped cluster in a triple-zeta basis, with MP2 in a quadruple-zeta one, in our DFT code, 4 runs (21 to 29 atoms): 76 to 269 s each on 32 vCPUs (AMD EPYC).", "CCSD(T) of a molecule or a capped cluster in a triple-zeta basis, with MP2 in a quadruple-zeta one, in our DFT code (8 atoms): 6 s on 8 vCPUs (AMD EPYC)."]}